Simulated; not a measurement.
{"formula": "CaMgSi", "space_group": "Pnma", "property": "the elastic constants, and the bulk, shear and Young's moduli, in a hybrid", "method": {"name": "small strains in a hybrid, starting from the crystal as relaxed in B3LYP", "program": "dft", "run_in": "B3LYP", "as_run": ["The DFT code strained the relaxed crystal in B3LYP. Its stresses aren't corrected for its coarse k-mesh, since r²SCAN's gap is so narrow that a strain may close it."], "in_general": "The crystal is strained slightly along each independent direction, in the hybrid that relaxed it and its own magnetic order. Each cell's atoms are relaxed on a coarse k-mesh, and r²SCAN's change of stress on a fine one corrects for that, except in a magnetic or correlated insulator, or where a strain nearly closes r²SCAN's gap. The moduli are Hill's means at 0 K. The DFT code relaxes the crystal and each strained cell's atoms, and gives the stresses. Our own scripts combine them and fit the constants."}, "caution": "Some of these results are doubtful; see the notes after them.", "values": {"bulk_modulus_in_GPa": 51, "shear_modulus_in_GPa": 41, "Young's_modulus_in_GPa": 97}, "structure": {"cell": {"a": 7.518, "b": 4.44, "c": 8.33}, "sites": [["Ca", "4c", 0.0205, 0.25, 0.1798], ["Mg", "4c", 0.1428, 0.25, 0.5634], ["Si", "4c", 0.2708, 0.25, 0.8853]], "relaxed_in": "B3LYP", "starting_structure": "a measured one from the Crystallography Open Database"}, "notes_on_the_results": {"notes": ["The DFT code strained the relaxed crystal in B3LYP. Its stresses aren't corrected for its coarse k-mesh, since r²SCAN's gap is so narrow that a strain may close it.", "Elastic constants in GPa (atoms relaxed under strains of about 1%, x along a and y in the plane of a and b): C₁₁ = 111, C₁₂ = 17.5, C₁₃ = 21.0, C₂₂ = 116, C₂₃ = 32.8, C₃₃ = 89.6, C₄₄ = 47.5, C₅₅ = 39.1, C₆₆ = 39.5.", "A polycrystal, by Hill's mean: bulk modulus 50.8 GPa, shear modulus 41.1 GPa, Young's modulus 97.0 GPa, Poisson's ratio 0.18."]}, "run_times": {"this_calculation": ["B3LYP relaxation in a fixed cell for the elastic constants, 7 runs (12 atoms, 45 k-points): from 16 s (2 steps) to 60 s (3 steps) on 16 vCPUs, summing to 3.7 min."]}}